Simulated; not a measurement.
{"formula": "FeNi14Pd", "space_group": "Amm2", "property": "Bader charges", "method": {"name": "r²SCAN, with Bader's analysis of the density", "program": "our DFT code", "known_error": "In our tests on over 100 crystals, our DFT code's and VASP's mean charges of an element differed by 0.01 e in the median, and by about 0.3 e at most, in perchlorates, where our DFT code's match a calculation with all the electrons."}, "notes": ["Sites are numbered by element in the order of the structure's list, and are given only where an element's atoms differ by 0.05 e or more.", "A Bader charge is not an oxidation state: in a salt it's usually smaller, and in an alloy it also counts how the atoms share the space.", "Our own script averages the atoms' charges, and gives any maximum of the density on a bond between two like atoms of a non-metal or metalloid to those atoms.", "Electrons between the atoms, as in an electride, count as an atom's unless the density has a maximum there.", "The remaining notes are on the crystal's structure and ground state.", "r²SCAN puts the magnetic metals Cr, Fe and Co too low in energy beside many of their compounds, so one that has been made can seem unstable, most of all where that element is among its competing phases.", "r²SCAN can give a metal moments that are too large, or that the real one lacks, and can choose the wrong order."], "values": {"mean_charges_e": {"Fe": 0.56, "Ni": -0.01, "Pd": -0.48}, "charges_of_unlike_sites_e": {"Ni1": -0.03, "Ni2": 0.01, "Ni3": -0.03, "Ni4": 0.06, "Ni5": -0.03, "Ni6": -0.02, "Ni7": 0.0}, "mean_basin_volumes_Å3": {"Fe": 10.0, "Ni": 10.8, "Pd": 14.3}}, "structure": {"cell": {"a": 8.146, "b": 4.994, "c": 8.63}, "sites": [["Fe", "2a", 0, 0, 0], ["Ni", "2b", 0.5, 0, 0.1662], ["Ni", "2b", 0.5, 0, 0.6657], ["Ni", "4c", 0.2503, 0, 0.8328], ["Ni", "4c", 0.2556, 0, 0.3297], ["Ni", "4d", 0, 0.2491, 0.2486], ["Ni", "4e", 0.5, 0.2504, 0.9148], ["Ni", "8f", 0.256, 0.2454, 0.083], ["Pd", "2a", 0, 0, 0.4987]], "relaxed_in": "r²SCAN", "starting_structure": "a calculated one from the Alexandria database"}, "ground_state": {"method": "r²SCAN", "program": "our DFT code", "energy_above_hull_meV_per_atom": 51, "magnetic_order": "ferromagnetic"}, "run_times": {"this_property": ["Our DFT code, r²SCAN single point with Bader charges (16 atoms, 1,200 k-points, spin-polarised): 13 min on 16 vCPUs (Intel Xeon)."]}}